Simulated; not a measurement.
{"formula": "Ca2NiWO6", "space_group": "P2_1/c", "property": "lattice thermal conductivity", "of": {"temperature_K": 600}, "method": {"name": "the phonons' Boltzmann equation with three-phonon, four-phonon and isotope scattering but none by spins, and wave-like tunnelling between branches, on forces from r²SCAN+U", "program": "The DFT code, phono3py 4.13 and FourPhonon 1.3, with our own scripts for the force constants", "known_error": "In our test of r²SCAN near 300 K on 7 crystals with such strongly damped phonons, it was typically a factor of 1.4 from the measured value, and mostly too low. None of those was a metal or a magnet, or held hydrogen."}, "notes": ["The conductivity is a mean over directions, for the perfect lattice as it is at 0 K, whether or not that survives to this temperature.", "The force constants were fitted to the forces in 36 randomly displaced supercells, with Born charges found by perturbation theory with PBEsol+U, on the crystal as relaxed in that, with a U of 6.2 eV on Ni and 6.2 eV on W.", "The forces are those of the antiferromagnetic state that was calculated, at 0 K. Heat that the spins carry is left out, and so is their scattering of phonons. That scattering would lower the lattice's part, above all where the spins are disordered. In our test at 300 K, MnF₂, MnO and MnTe, and NiO and Fe₂O₃ with a U, came out at 0.7 to 1.4 times their measured conductivities, but Cr₂O₃ at 3.4 times.", "The strongest bonds set the cubic forces' share, which says little of a loosely held atom.", "The carriers' medians are weighted by the heat that each mode carries, and that of the free path needn't be the product of the other two. These medians follow whichever modes still carry the heat, so more scattering can raise them.", "Branches are counted from the lowest at each wavevector.", "The phonons' mesh has 315 wavevectors, and a listed mode's share of the heat is that of all its equivalent wavevectors together. The modes nearest Γ also stand for the longer waves that the mesh misses, so their shares, and those of the lowest frequencies, depend on the mesh.", "Tunnelling between branches is in the conductivity, and is left out of the shares of the heat and of the medians.", "The grains' walls are taken to scatter every phonon. The values by axis within one grain have the bulk crystal's tunnelling.", "The heat capacity and the diffusivity too are the vibrations' alone.", "Wavevectors q are in the reciprocal axes of the conventional cell.", "The values leave out spin–orbit coupling.", "The remaining notes are on the crystal's structure and ground state.", "In our tests on oxides of divalent Mn or Ni, the gap in r²SCAN with a U was mostly too narrow, by up to 1.8 eV.", "r²SCAN+U can choose the wrong magnetic order, or give one to a crystal that really has none."], "caution": "Some of these results are doubtful; see the notes after them.", "values": {"conductivity_W_per_m_K": 2.8, "conductivity_by_axis_W_per_m_K": {"a": 2.7, "b": 2.6, "c": 2.9}, "principal_conductivities_W_per_m_K": [2.6, 2.7, 3.0], "isotopically_pure_conductivity_W_per_m_K": 2.8, "conductivity_in_100_nm_grains_W_per_m_K": 2.4, "conductivity_by_axis_within_one_100_nm_grain_W_per_m_K": {"a": 2.4, "b": 2.2, "c": 2.4}, "frequency_below_which_heat_is_carried_in_100_nm_grains_cm-1": {"50%": 78, "90%": 277}, "percent_of_heat_by_the_lowest_three_branches_in_100_nm_grains": 65, "lattice_thermal_diffusivity_mm2_per_s": 0.82, "isochoric_heat_capacity_MJ_per_m3_K": 3.36, "heat_carriers": {"median_free_path_nm": 14, "median_speed_km_per_s": 3.1, "median_lifetime_ps": 3.9, "percent_of_heat_capacity_that_carries_half_the_heat": 0.56}, "frequency_below_which_heat_is_carried_cm-1": {"50%": 72, "90%": 229}, "percent_of_heat_by_frequency_cm-1": {"0 to 50": 23, "50 to 100": 49, "100 to 150": 11, "150 to 200": 5, "200 to 250": 3, "250 to 300": 2, "300 to 350": 2, "350 to 400": 2, "over 400": 4}, "percent_of_heat_by_branch": {"1": 23, "2": 24, "3": 24, "4": 3, "5": 4, "6": 2, "7 to 60": 19}, "modes_that_carry_the_most_heat": [{"branch": 3, "at": "q = (1/9, 0, −1/5)", "equivalent_wavevectors": 2, "frequency_cm-1": 51, "speed_km_per_s": 6.1, "lifetime_ps": 10, "percent_of_heat": 3.6}, {"branch": 3, "at": "q = (1/9, 0, 0)", "equivalent_wavevectors": 2, "frequency_cm-1": 55, "speed_km_per_s": 6.3, "lifetime_ps": 9.3, "percent_of_heat": 3.6}, {"branch": 3, "at": "q = (0, 1/7, 1/5)", "equivalent_wavevectors": 4, "frequency_cm-1": 80, "speed_km_per_s": 5.9, "lifetime_ps": 5.0, "percent_of_heat": 3.0}, {"branch": 3, "at": "q = (0, 1/7, 0)", "equivalent_wavevectors": 2, "frequency_cm-1": 54, "speed_km_per_s": 6.0, "lifetime_ps": 7.0, "percent_of_heat": 2.8}, {"branch": 2, "at": "q = (0, 1/7, 0)", "equivalent_wavevectors": 2, "frequency_cm-1": 34, "speed_km_per_s": 3.9, "lifetime_ps": 16, "percent_of_heat": 2.6}, {"branch": 1, "at": "q = (0, 0, 1/5)", "equivalent_wavevectors": 2, "frequency_cm-1": 32, "speed_km_per_s": 3.6, "lifetime_ps": 20, "percent_of_heat": 2.5}, {"branch": 3, "at": "q = (1/9, 1/7, 0)", "equivalent_wavevectors": 4, "frequency_cm-1": 78, "speed_km_per_s": 5.9, "lifetime_ps": 3.9, "percent_of_heat": 2.3}, {"branch": 3, "at": "q = (0, 0, 1/5)", "equivalent_wavevectors": 2, "frequency_cm-1": 57, "speed_km_per_s": 6.3, "lifetime_ps": 5.7, "percent_of_heat": 2.2}], "heat_capacity_weighted_anharmonic_linewidth_percent_of_frequency": 4.8, "cubic_forces_at_classical_thermal_displacements_percent_of_harmonic": 22, "four_phonon_percent_of_heat_carrying_phonons_scattering": 12, "tunnelling_percent_of_conductivity": 25}, "structure": {"cell": {"a": 5.388, "b": 5.553, "c": 9.351, "beta": 124.8}, "sites": [["Ca", "4e", 0.2348, 0.0535, 0.7476], ["Ni", "2a", 0, 0, 0], ["W", "2d", 0.5, 0, 0.5], ["O", "4e", 0.1682, 0.1942, 0.4559], ["O", "4e", 0.2599, 0.7156, 0.4505], ["O", "4e", 0.3497, 0.0279, 0.2591]], "relaxed_in": "r²SCAN+U (U = 2.4 eV on Ni and 3 eV on W)", "starting_structure": "a measured one from the Crystallography Open Database"}, "ground_state": {"method": "r²SCAN+U", "program": "dft", "energy_above_hull_meV_per_atom": 0, "magnetic_order": "antiferromagnetic"}, "notes_on_the_results": {"notes": ["The direction of the lowest principal value lies along b.", "The conductivity would be 11% higher without four-phonon scattering, and unchanged in the relaxation-time approximation.", "Our own correction for the longest sound waves, which phono3py's mesh samples poorly, gives 13% of the conductivity.", "Tunnelling isn't calculated again for the mean values without four-phonon scattering, with one isotope of each element and in grains, but is held at 0.69 W/(m K).", "By the fitted force constants, the lowest optical mode at Γ is 88 cm⁻¹, moving the atoms mostly along a, with 62% of its kinetic energy on W, 18% on Ca and 16% on O; and the lowest mode of the waves that double the cell, at q = (0, 0, 1/2), is 71 cm⁻¹, moving the atoms mostly along a, with 51% of its kinetic energy on W, 20% on O, 17% on Ca and 12% on Ni.", "At 600 K its phonons are strongly damped. Heat then also shifts their frequencies, which is left out, and can change the value by a third or more.", "A separate calculation of its harmonic spectrum, by frozen waves, found no imaginary mode at its own wavevectors."]}, "run_times": {"this_property": ["Drawing of randomly displaced supercells: 3 s on 4 vCPUs (AMD EPYC).", "r²SCAN+U single point, 40 runs (spin-polarised): from 42 s (120 atoms, 4 k-points) to 2.5 min (200 atoms, 4 k-points) on 16 vCPUs (AMD EPYC), summing to 53 min.", "PBEsol+U single point, 2 runs (40 atoms, spin-polarised): 11 s (24 k-points) and 39 s (96 k-points) on 16 vCPUs (AMD EPYC).", "PBEsol+U relaxation (40 atoms, 24 k-points, spin-polarised, 5 steps): 17 s on 16 vCPUs (AMD EPYC).", "PBEsol+U single point with band energies, 2 runs (40 atoms, 96 k-points, spin-polarised): 47 s (bands at 32 k-points) and 69 s (bands at 73 k-points) on 16 vCPUs (AMD EPYC).", "PBEsol+U DFPT permittivity and Born charges with their ground state (40 atoms, 24 k-points, 96-point k-mesh for the field's response in a reduced basis, spin-polarised): 12 min on 16 vCPUs (AMD EPYC).", "phono3py and FourPhonon, phonon Boltzmann transport with three-phonon scattering and randomly sampled four-phonon processes, after a fit of force constants to given forces (20 atoms, 315 three-phonon q-points): 5.0 min on 16 vCPUs (AMD EPYC).", "Together these used 20 vCPU-hours."]}}